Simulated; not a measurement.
{"formula": "Lu6Ge4O17", "space_group": "P2/c", "property": "dielectric response", "method": {"name": "r²SCAN perturbation theory, at 0 K", "program": "dft", "known_error": "In our tests against measurements, in r²SCAN, electronic permittivities of main-group and closed-shell compounds were typically 4% too high (65 crystals), and static ones under 20 were 4% off (85, mostly measured at room temperature)."}, "notes": ["The indices and the reflectance, at normal incidence, hold well below the gap and above the vibrations, and the polarisability is by Clausius and Mossotti's relation. A single permittivity is a mean over directions, and the single index and the reflectance follow from the mean electronic permittivity. The principal indices are listed lowest first, and the birefringence is their spread.", "Tensors have x along a and y in the plane of a and b, and a Born tensor is that of the atom at its site's listed position, with a row for each direction of the field. An element's sites are numbered in the structure's order.", "The listed frequencies are harmonic, at Γ and transverse, with each degenerate set given once. Stability away from Γ wasn't calculated.", "The remaining notes are on the crystal's structure and ground state.", "The gap in r²SCAN is typically 20 to 30% too narrow, by our tests."], "values": {"static_permittivity": 10.4, "electronic_permittivity": 3.44, "ionic_permittivity": 6.92, "refractive_index": 1.86, "principal_refractive_indices": [1.849, 1.855, 1.862], "birefringence": 0.013, "reflectance_below_the_gap": 0.09, "electronic_polarisability_Å3_per_formula_unit": 39.2, "static_permittivity_tensor": [[9.6, 0, 1.1], [0, 9.99, 0], [1.1, 0, 11.5]], "electronic_permittivity_tensor": [[3.42, 0, 0.01], [0, 3.44, 0], [0.01, 0, 3.47]], "born_charges_e": [{"site": "Lu1", "mean": 3.79, "tensor": [[3.6, 0.19, -0.08], [0.09, 3.81, 0.22], [0.06, 0.05, 3.96]]}, {"site": "Lu2", "mean": 3.65, "tensor": [[3.74, 0.6, 0], [0.55, 3.6, -0.04], [0.16, -0.14, 3.61]]}, {"site": "Lu3", "mean": 3.63, "tensor": [[3.35, -0.16, -0.04], [-0.12, 3.73, -0.15], [-0.15, -0.07, 3.8]]}, {"site": "Ge1", "mean": 3.47, "tensor": [[3.62, 0.05, 0.12], [0.11, 3.37, 0.1], [0.09, -0.29, 3.42]]}, {"site": "Ge2", "mean": 3.39, "tensor": [[3.46, 0.17, 0.1], [0.14, 3.37, -0.05], [0.02, -0.11, 3.34]]}, {"site": "O1", "mean": -1.95, "tensor": [[-1.6, 0, -0.82], [0, -1.58, 0], [-0.71, 0, -2.67]]}, {"site": "O2", "mean": -2.13, "tensor": [[-2.08, -0.33, 0.46], [-0.39, -2.67, 0.22], [0.48, 0.28, -1.63]]}, {"site": "O3", "mean": -2.11, "tensor": [[-2.83, 0.31, 0.27], [0.29, -1.28, -0.06], [0.14, -0.01, -2.23]]}, {"site": "O4", "mean": -2.07, "tensor": [[-1.56, -0.21, -0.44], [-0.18, -2.51, 0.18], [-0.47, 0.3, -2.14]]}, {"site": "O5", "mean": -2.07, "tensor": [[-1.49, -0.18, -0.39], [-0.21, -2.51, 0.22], [-0.36, 0.32, -2.19]]}, {"site": "O6", "mean": -2.06, "tensor": [[-2.82, 0.05, 0.21], [0.23, -1.35, 0.17], [0.16, 0.2, -2.02]]}, {"site": "O7", "mean": -2.12, "tensor": [[-1.95, -0.33, 0.38], [-0.41, -2.55, 0.21], [0.43, 0.22, -1.88]]}, {"site": "O8", "mean": -2.04, "tensor": [[-1.62, -0.38, -0.56], [-0.27, -2.21, 0.29], [-0.61, 0.19, -2.29]]}, {"site": "O9", "mean": -2.34, "tensor": [[-2.61, 0.35, 0.38], [0.28, -2.0, -0.04], [0.42, -0.01, -2.41]]}], "infrared_active_frequencies_cm-1": [44, 67, 75, 79, 82, 89, 92, 102, 107, 108, 120, 124, 126, 136, 145, 151, 154, 161, 166, 170, 180, 188, 192, 196, 207, 211, 217, 218, 222, 237, 256, 264, 271, 277, 279, 284, 290, 293, 300, 313, 313, 322, 324, 351, 368, 378, 389, 405, 410, 415, 416, 432, 433, 455, 456, 464, 476, 491, 521, 524, 549, 550, 590, 708, 717, 728, 737, 741, 756, 760, 779, 780, 791, 799, 804, 819, 830, 885], "permittivity_that_each_adds": [0.06, 0.01, 0.09, 0.01, 0.03, 0.08, 0.05, 0.02, 0.01, 0.1, 0.11, 0.04, 0.05, 0.07, 0.27, 0.03, 0.43, 0.0, 0.03, 0.11, 0.27, 0.17, 0.02, 0.01, 0.71, 0.0, 0.52, 0.07, 0.0, 0.06, 0.02, 0.03, 0.0, 0.17, 0.0, 0.33, 0.0, 0.01, 0.05, 0.01, 0.11, 0.12, 0.12, 0.33, 0.28, 0.27, 0.0, 0.16, 0.0, 0.03, 0.33, 0.07, 0.0, 0.0, 0.03, 0.07, 0.07, 0.0, 0.0, 0.01, 0.04, 0.22, 0.05, 0.11, 0.0, 0.04, 0.09, 0.14, 0.04, 0.02, 0.0, 0.02, 0.06, 0.0, 0.01, 0.0, 0.0, 0.01], "other_optical_frequencies_cm-1": [58, 63, 71, 75, 83, 88, 91, 104, 105, 107, 114, 120, 123, 125, 128, 130, 133, 155, 157, 161, 165, 168, 174, 174, 187, 188, 193, 199, 212, 214, 227, 228, 241, 261, 272, 274, 280, 284, 291, 297, 302, 311, 328, 329, 333, 347, 351, 379, 396, 399, 400, 410, 415, 433, 435, 455, 456, 459, 463, 472, 482, 487, 506, 534, 576, 607, 727, 731, 731, 752, 765, 769, 790, 790, 803, 808, 809, 822, 829, 838, 889], "highest_polar_longitudinal_frequency_cm-1": 893}, "structure": {"cell": {"a": 10.89, "b": 6.868, "c": 10.528, "beta": 111.58}, "sites": [["Lu", "4g", 0.073, 0.1617, 0.4266], ["Lu", "4g", 0.3304, 0.4053, 0.6946], ["Lu", "4g", 0.4515, 0.2533, 0.0256], ["Ge", "4g", 0.117, 0.3613, 0.8967], ["Ge", "4g", 0.2764, 0.0761, 0.229], ["O", "2e", 0, 0.5296, 0.25], ["O", "4g", 0.0549, 0.1558, 0.9488], ["O", "4g", 0.1286, 0.1426, 0.2482], ["O", "4g", 0.1461, 0.4477, 0.5128], ["O", "4g", 0.2573, 0.1122, 0.6119], ["O", "4g", 0.2597, 0.3239, 0.8623], ["O", "4g", 0.344, 0.2764, 0.1722], ["O", "4g", 0.4005, 0.0222, 0.3872], ["O", "4g", 0.4855, 0.4229, 0.6126]], "relaxed_in": "r²SCAN", "starting_structure": "a measured one from the Crystallography Open Database"}, "ground_state": {"method": "r²SCAN", "program": "dft", "energy_above_hull_meV_per_atom": 14, "magnetic_order": "none"}, "notes_on_the_results": {"notes": ["Of the 6.92 that the ions add to the mean permittivity, 0.71 comes from the vibration at 207 cm⁻¹ (kinetic energy 52% O, 26% Lu and 22% Ge). The lowest vibration that adds 0.1 or more is at 108 cm⁻¹ (68% Lu, 20% O and 12% Ge), and adds 0.10. The polar vibrations' mean frequency, weighted by what each adds and taken over inverse squares, is 198 cm⁻¹. That leaves out those under 75 cm⁻¹, which together add only 0.07.", "The lowest optical vibration's kinetic energy is 71% Lu, 16% Ge and 13% O, and the highest one's 95% O.", "The structure's symmetry forbids piezoelectricity."]}, "run_times": {"this_property": ["r²SCAN DFPT Γ-point phonons, permittivity and Born charges with their ground state (54 atoms, 18 k-points, further k-points of its own for the field's response): 8.8 min on 16 vCPUs (AMD EPYC)."]}}